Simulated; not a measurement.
{"formula": "Ti2VSe4", "space_group": "C2/m", "property": "effective masses", "method": {"name": "r²SCAN without spin–orbit coupling or phonons, as the bare bands' conductivity masses, averaged over each edge's carriers at 300 K", "program": "The DFT code and BoltzTraP2 26.3.1", "known_error": "We have no test on magnets, whose masses depend strongly on the functional."}, "notes": ["A carrier's mass is the harmonic mean over directions.", "The distance to the next band is the least at one k-point, among the states within 0.1 eV of the edge.", "The masses are averaged over magnetic domains.", "The moments are held in their order, which a real crystal may have lost at 300 K. Another order, even of nearly the same energy, can halve or double a heavy mass.", "The magnetic cell is 4 times as large as the crystal's primitive cell. That folds the bands, so the next band can be the same one, brought from another wavevector.", "The remaining notes are on the crystal's structure and ground state.", "r²SCAN can choose the wrong magnetic order, or give one to a crystal that really has none."], "caution": "Some of these results are doubtful; see the notes after them.", "values": {"electron_mass_mₑ": 2.6, "electron_masses_by_direction_mₑ": {"at 6° from the normal to the ab plane": 1.5, "at 6° from a": 3.3, "along b": 5.1}, "electron_density_of_states_mass_mₑ": 5.0, "effective_density_of_conduction_states_at_300_K_per_cm3": 2.8e+20, "distance_to_the_next_conduction_band_of_its_spin_eV": 0.07, "hole_mass_mₑ": 1.5, "hole_masses_by_direction_mₑ": {"at 22° from [101]": 1.0, "along b": 1.4, "at 21° from [10−1]": 3.5}, "hole_density_of_states_mass_mₑ": 3.4, "effective_density_of_valence_states_at_300_K_per_cm3": 1.6e+20, "distance_to_the_next_valence_band_of_its_spin_eV": 0.01}, "structure": {"cell": {"a": 13.615, "b": 3.606, "c": 6.385, "beta": 116.82}, "sites": [["Ti", "4i", 0.2539, 0, 0.2896], ["V", "2a", 0, 0, 0], ["Se", "4i", 0.115, 0, 0.4508], ["Se", "4i", 0.3665, 0, 0.028]], "relaxed_in": "r²SCAN", "starting_structure": "a calculated one from the Materials Project"}, "ground_state": {"method": "r²SCAN", "program": "dft", "energy_above_hull_meV_per_atom": 0, "magnetic_order": "antiferromagnetic"}, "notes_on_the_results": {"notes": ["The gap of these bands, 0.12 eV, is well under HSE06's, 0.93, but HSE06 can overstate the gaps of such compounds, so either may be the nearer.", "The real crystal may be a metal, without these band edges.", "The remaining notes are on the crystal's structure and ground state.", "Learned potentials relaxed some other structures of this formula and put them higher, and DFT didn't calculate them, so one may still be lower.", "In its magnetic order, a distortion shifts atoms by up to 0.10 Å, which is averaged out in the structure that is given.", "Calculated moments can open a gap as narrow as this crystal's in one that is really a metal, as r²SCAN's do in TaSe₂, though a real gap may also be wider."]}, "run_times": {"this_property": ["r²SCAN single point with band energies, 7 runs (28 atoms, 192 k-points, spin-polarised): from 89 s (bands at 2 k-points) to 5.7 min (bands at 320 k-points) on 16 vCPUs (AMD EPYC), summing to 26 min.", "BoltzTraP2, band interpolation and Boltzmann transport (28 atoms, 16 bands, 630 irreducible k-points): 33 s on 4 vCPUs (Intel Xeon).", "Together these used 6.9 vCPU-hours."]}}